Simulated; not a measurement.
{"formula": "Y2Pd5Ga", "space_group": "I4mm", "property": "Bader charges", "method": {"name": "r²SCAN, with Bader's analysis of the density", "program": "our DFT code", "known_error": "In our tests on over 100 crystals, our DFT code's and VASP's mean charges of an element differed by 0.01 e in the median, and by about 0.3 e at most, in perchlorates, where our DFT code's match a calculation with all the electrons."}, "notes": ["Sites are numbered by element in the order of the structure's list, and are given only where an element's atoms differ by 0.05 e or more.", "A Bader charge is not an oxidation state: in a salt it's usually smaller, and in an alloy it also counts how the atoms share the space.", "Our own script averages the atoms' charges, and gives any maximum of the density on a bond between two like atoms of a non-metal or metalloid to those atoms.", "Electrons between the atoms, as in an electride, count as an atom's unless the density has a maximum there."], "structure": {"cell": {"a": 5.869, "c": 8.308}, "sites": [["Y", "4b", 0, 0.5, 0], ["Pd", "2a", 0, 0, 0.0016], ["Pd", "8c", 0.2383, 0.2383, 0.2567], ["Ga", "2a", 0, 0, 0.6024]], "relaxed_in": "r²SCAN", "starting_structure": "a calculated one from the Alexandria database"}, "values": {"mean_charges_e": {"Y": 1.75, "Pd": -0.7, "Ga": -0.01}, "charges_of_unlike_sites_e": {"Pd1": -0.63, "Pd2": -0.72}, "mean_basin_volumes_Å3": {"Y": 13.8, "Pd": 19.7, "Ga": 16.9}}, "ground_state": {"method": "r²SCAN", "program": "our DFT code", "energy_above_hull_meV_per_atom": 98, "magnetic_order": "none"}, "run_times": {"this_property": ["Our DFT code, r²SCAN single point with Bader charges (8 atoms, 600 k-points): 39 s on 4 vCPUs (Intel Xeon)."]}}